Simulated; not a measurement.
{"formula": "ScTiIn2", "space_group": "P4/mmm", "property": "plasma frequency and Fermi velocity", "method": {"name": "r²SCAN", "program": "The DFT code and BoltzTraP2 26.3.1", "known_error": "In our tests on 28 metals, its plasma frequencies missed the measured ones by 13% in the median and were mostly too high, most of all in the magnets Fe and FeSn, at 1.7 and 2.6 times the measured."}, "notes": ["BoltzTraP2 interpolated the bands from 312 irreducible k-points. The sums over the Fermi surface are at 300 K, without spin–orbit coupling. The plasma frequency is Drude's, unscreened. All electrons are taken to have one mean free path λ, which isn't calculated. Correlations that make electrons heavier are left out.", "These are the figures of the magnetic order that is given, and can change much with that order.", "The remaining notes are on the crystal's structure and ground state.", "r²SCAN can give a metal moments that are too large, or that the real one lacks, and can choose the wrong order."], "values": {"plasma_frequency_eV": 3.68, "rms_fermi_velocity_1e5_m_per_s": 6.37, "resistivity_times_mean_free_path_1e-16_ohm_m2": 24.2, "lowest_plasma_frequency_eV": 1.75, "highest_plasma_frequency_eV": 4.33, "resistivity_times_mean_free_path_along_best_axis_1e-16_ohm_m2": 18.1, "resistivity_times_mean_free_path_along_worst_axis_1e-16_ohm_m2": 74.8}, "structure": {"cell": {"a": 4.341, "c": 4.423}, "sites": [["Sc", "1a", 0, 0, 0], ["Ti", "1c", 0.5, 0.5, 0], ["In", "2e", 0, 0.5, 0.5]], "relaxed_in": "r²SCAN", "starting_structure": "a calculated one from the Alexandria database"}, "ground_state": {"method": "r²SCAN", "program": "dft", "energy_above_hull_meV_per_atom": 0, "magnetic_order": "antiferromagnetic"}, "notes_on_the_results": {"notes": ["The plasma frequency is 4.33 eV in the ab plane and 1.75 along c, with a root mean square of 3.68. On their own k-mesh, these sums have 0.27 states per eV and atom at the Fermi level.", "The resistivity times λ is 18.1 × 10⁻¹⁶ Ω m² in the ab plane and 74.8 along c, with a harmonic mean of 24.2."]}, "run_times": {"this_property": ["r²SCAN single point with band energies, 5 runs (8 atoms, 512 k-points, spin-polarised): from 13 s (bands at 56 k-points) to 19 s (bands at 320 k-points) on 16 vCPUs (AMD EPYC), summing to 80 s.", "BoltzTraP2, band interpolation and Boltzmann transport, 3 runs (8 atoms, 12 bands): from 5 s (56 irreducible k-points) to 6 s (312 irreducible k-points) on 4 vCPUs (AMD EPYC), summing to 16 s.", "Together these used 22 vCPU-minutes."]}}